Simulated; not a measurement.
{"formula": "K2GeAs2", "space_group": "Ibam", "property": "dielectric response", "method": {"name": "r²SCAN perturbation theory for the field, and r²SCAN+rVV10 finite displacements for the vibrations, at 0 K", "program": "dft", "known_error": "In our tests against measurements, in r²SCAN, electronic permittivities of main-group and closed-shell compounds were typically 4% too high (65 crystals), and static ones under 20 were 4% off (85, mostly measured at room temperature)."}, "notes": ["In our tests on crystals that have gaps under 1.5 eV and no Pb or Bi, the electronic permittivity was up to 40% off.", "The indices and the reflectance, at normal incidence, hold well below the gap and above the vibrations, and the polarisability is by Clausius and Mossotti's relation. A single permittivity is a mean over directions, and the single index and the reflectance follow from the mean electronic permittivity. The principal indices are listed lowest first, and the birefringence is their spread.", "Tensors have x along a and y in the plane of a and b, and a Born tensor is that of the atom at its site's listed position, with a row for each direction of the field.", "The listed frequencies are harmonic, at Γ and transverse, with each degenerate set given once. Stability away from Γ wasn't calculated."], "caution": "Some of these results are doubtful; see the notes after them.", "values": {"static_permittivity": 10.4, "electronic_permittivity": 6.12, "ionic_permittivity": 4.29, "refractive_index": 2.47, "principal_refractive_indices": [2.215, 2.277, 2.876], "birefringence": 0.661, "reflectance_below_the_gap": 0.18, "electronic_polarisability_Å3_per_formula_unit": 22.7, "static_permittivity_tensor": [[7.59, 0, 0], [0, 7.22, 0], [0, 0, 16.4]], "electronic_permittivity_tensor": [[4.91, 0, 0], [0, 5.19, 0], [0, 0, 8.27]], "born_charges_e": [{"site": "K", "mean": 1.16, "tensor": [[1.19, 0.3, 0], [0.16, 1.11, 0], [0, 0, 1.18]]}, {"site": "Ge", "mean": 1.83, "tensor": [[0.57, 0, 0], [0, 0.8, 0], [0, 0, 4.13]]}, {"site": "As", "mean": -2.08, "tensor": [[-1.48, -0.39, 0], [-0.52, -1.51, 0], [0, 0, -3.24]]}], "infrared_active_frequencies_cm-1": [78, 81, 87, 104, 108, 137, 147, 223, 255, 268], "permittivity_that_each_adds": [1.63, 0.01, 0.14, 0.28, 0.27, 0.44, 0.31, 1.08, 0.05, 0.08], "other_optical_frequencies_cm-1": [68, 71, 73, 93, 95, 100, 101, 108, 117, 124, 136, 172, 175, 209, 218, 221, 275], "highest_polar_longitudinal_frequency_cm-1": 274}, "structure": {"cell": {"a": 6.957, "b": 13.291, "c": 6.528}, "sites": [["K", "8j", 0.1662, 0.3575, 0], ["Ge", "4a", 0, 0, 0.25], ["As", "8j", 0.1736, 0.1039, 0]], "relaxed_in": "r²SCAN+rVV10", "starting_structure": "a measured one from the Crystallography Open Database"}, "ground_state": {"method": "r²SCAN+rVV10", "program": "dft", "energy_above_hull_meV_per_atom": 0, "magnetic_order": "none"}, "notes_on_the_results": {"notes": ["The least direct gap is only 1.17 eV in r²SCAN+rVV10, whose gaps are usually too narrow, so the electronic permittivity and the figures that grow with it may be too large. In our tests r²SCAN's ε∞ was 7% above measurement in GaAs, but 29% in Cu₂O, whose band edge has d states.", "Of the 4.29 that the ions add to the mean permittivity, 1.63 comes from the vibration at 78 cm⁻¹ (kinetic energy 74% K and 17% As), 1.08 from that at 223 cm⁻¹ (67% Ge and 33% As) and 0.44 from that at 137 cm⁻¹ (77% K and 18% As). The polar vibrations' mean frequency, weighted by what each adds and taken over inverse squares, is 103 cm⁻¹.", "The lowest optical vibration's kinetic energy is 93% As, and the highest one's 70% Ge and 29% As.", "The structure's symmetry forbids piezoelectricity.", "The remaining notes are on the crystal's structure and ground state.", "At its size, the gap in r²SCAN+rVV10 is typically 20 to 40% too narrow, by our tests, and can be under half the real one."]}, "run_times": {"this_property": ["r²SCAN+rVV10 finite-difference Γ-point phonons with their ground state (10 atoms, 75 k-points): 56 s on 16 vCPUs (AMD EPYC).", "r²SCAN DFPT permittivity and Born charges with their ground state (10 atoms, 75 k-points, further k-points of its own for the field's response): 34 s on 4 vCPUs (Intel Xeon 6975P-C).", "Together these used 17 vCPU-minutes."]}}